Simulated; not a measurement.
{"property": "capture of carriers at a defect's level", "host": "rutile TiO₂", "formula": "TiO2", "space_group": "P4_2/mnm", "defect": "Ru on a site of Ti", "symbol": "Ru_Ti", "level": "(-1/-2)", "series": ["Capture at the levels of Ru_Ti in rutile TiO₂", "Capture at the (-1/-2) level of Ru_Ti in rutile TiO₂, alone and with a neighbouring defect", "Capture at the (-1/-2) level of defects on a site of Ti in rutile TiO₂", "Capture at the (-1/-2) level of Ru on a cation's site, in several hosts"], "method": "Every value is calculated by DFT, and not measured, in our plane-wave PAW DFT code. Each is under its method's name: the screened hybrid HSE06; DD-r²SCAN, which is r²SCAN with a share of 1/ε∞ = 0.143 of unscreened exact exchange; the middle-range hybrid HISS; or plain r²SCAN, whose gap is too narrow. The cell has 144 sites, on r²SCAN's lattice, with one mean-value k-point and smooth cutoffs centred on 510 eV (HSE06 and HISS) and 540 eV (DD-r²SCAN and r²SCAN). Each charge's start came from a search of many sites, shapes and spins in r²SCAN and HSE06. HSE06 relaxed those starts. To find two states that a downhill path joins, one charge's structure is then given the other charge and relaxed. Each method relaxed both states at those spins, and followed each along the line through the minima, with closed shells kept unpolarised. Lower electronic states were searched for at both minima's structures, and not at the other points. The points take a looser SCF tolerance than the default, which moved a test's energy by under 0.2 meV. Where the carrier leaves its orbital on the defect, the difference of the two curves is extended as a straight line. Levels have Kumagai and Oba's correction (Phys. Rev. B 89, 195205), and count from that method's own band edges. The ions beyond the cell are added, as a second vibration that a point charge displaces, to the relaxation energies, Huang–Rhys factors, light, barriers and cross-sections. Cross-sections follow Alkauskas, Yan and Van de Walle (Phys. Rev. B 90, 075202), on each method's anharmonic curves. All take HSE06's electron–phonon coupling with the bands within 26 meV of the edge, uncorrected for the cell's charge, and a point charge's Sommerfeld factor at HSE06's harmonic mean mass. That analysis is by our own code. There is no spin–orbit coupling, dispersion term, vibrational entropy or narrowing of the gap by vibrations.", "lab_check": {"result": "This kind missed most of the marks that were set before it was compared with measurements. Only its levels passed. The figures are HSE06's, mostly for Si, Ge and GaN, and no gate oxide or silicon nitride was checked.", "levels": "Passed in HSE06 and DD-r²SCAN, and missed in the other two. 55 of 57 were found, and missed by 0.13 eV on average (10% of the gap), and by up to 0.67. DD-r²SCAN's missed by 0.13, HISS's by 0.18 and r²SCAN's by 0.28. Differences within a host missed by 0.14 eV, which is 90% of their mean size, though those over 0.2 eV had the right sign in 93% of pairs. The only three in oxides (Ga₂O₃ and ZnO) were all about 0.4 eV too shallow (34 to 71% of their depth). HSE06's gaps of GaN and AlN are 8% too narrow, and the other hybrids' 5 to 16% too wide. Oxides' gaps may be further off.", "relaxation_energies": "Missed. 20 were too large by 0.17 eV on average (53% of the measured mean), as an offset and not a factor, and the other hybrids' were larger still. In GaN about 0.07 eV of that comes from how the measured ones are defined. Changes within a host were good to 28%, and those over 0.1 eV had the right sign in 96% of pairs. Ten phonon energies were 37% too low, largely as they leave out the ions beyond the cell.", "light": "Missed. All 16 energies were too low, by 0.45 eV on average (17%; DD-r²SCAN's missed by 12% and HISS's by 11%) and by up to 1.3 in ZnO, though changes over 0.2 eV within a host all had the right sign. Ten widths in GaN were within 11% on average, but their order was unreliable.", "cross_sections": "Missed badly. 30 of 44 got a value. The 16 that release under three times their relaxation energy were off by a median factor of 10, and by up to 10⁵. The other 14 were off by a median factor of about 6,000, and by up to 10¹⁰ or more, nearly all too low, as were all 7 at attractive centres.", "barriers": "Missed. The cross-sections' own had a value for only 11, which missed by 0.02 eV on average, or as much as their size. Of the 16 classical barriers on the curves, 8 were under 0.1 eV, and the rest were 0.12 to 2.3 eV. So a high barrier or a small cross-section here doesn't show that the real capture is slow."}, "known_error": "A random sample, of 69 levels of 25 defects, was repeated in HSE06 in a cell about twice as large, at one k-point. In gaps over 2 eV the levels moved by 0.3% of the gap on average, the relaxation energies by 1.5% of their mean and the barriers by 5% of theirs. In narrower gaps those were 1.3%, 7% and 27%, the last mostly in a few cases. Cross-sections typically moved under twofold, but at worst by over 10⁵ (in Ge). By the later, fuller set of those repeats, about one in nine distances between the minima, and one in seven Huang–Rhys factors, moved by 10% or more. Searching 26 crossings in all coordinates changed their barriers by about 20% of their mean, and lowered 5 by over 0.1 eV. In a small cell, VASP's HSE06 repeated 172 sums of the two relaxation energies to 0.3% of their mean in the wider gaps, and to 0.5% in the narrower. In one more it ended in another electronic state, and was 55% higher. A barrier that rests on an extended curve is rough. Searching 47 defects again, with three times the random moves, found a state that was over 0.1 eV lower at 5 of their 154 stable charges (3%), all in oxides.", "definitions": "Q is the mass-weighted distance along the straight line from the higher charge's minimum (x = 0) to the lower's (x = 1). A charge's relaxation energy is its energy at the other's structure above its own minimum. Its phonon energy is from the cell's curvature along Q about that minimum, and its Huang–Rhys factor counts the phonons in its relaxation. A barrier on the curves is the least classical energy at which the two states meet, with the carrier at its band's edge. Tunnelling or a crossing off the line can make a real activation energy far lower, and a repulsive centre's field adds to it. Marcus's is (released − λ)²/4λ, for the mean relaxation energy λ, where the two are within twofold. A capture is inverted if it releases more than the final charge's relaxation energy. Light's energies are vertical ones, between the level and that band's edge. They're given where they lie in the gap and both charges keep the carrier on the defect, and don't show that it glows. A width is at half height, for a Gaussian. It takes one vibration along the line for all those in the cell, and so is narrower than they would give wherever soft and stiff ones both take part. A cross-section is for direct capture by many phonons alone, into one final structure, and is the coefficient over √(3kT/m), with the density-of-states mass. It leaves out capture through excited or hydrogen-like states, other vibrations, Auger capture and light, so a real one can be far larger. The carrier is taken to be in its band, though many oxides trap holes by themselves. A host's atom between the sites, with an empty site beside it, has sometimes just swung aside by about 1 Å, with its bonds whole. A small v is a vacancy.", "notes_with_values_in_HSE06_unless_they_name_another_method": ["This host has a very soft polar vibration, so its values depend more than most on the cell and the lattice.", "In this host HSE06 traps a hole with no defect, about 0.23 eV from its band's edge, and an electron about 0.21 eV from its own. So a defect binds one only by as much as its level is deeper than that."], "band_gap_eV": {"HSE06": 3.42, "DD-r²SCAN": 3.47, "HISS": 4.16, "r²SCAN": 2.22}, "level_above_valence_band_eV": {"HSE06": 2.75, "DD-r²SCAN": 2.79, "HISS": 3.45, "r²SCAN": 1.87}, "distance_between_the_minima_u½Å": {"HSE06": 1.47, "DD-r²SCAN": 1.34, "HISS": 1.04, "r²SCAN": 1.54}, "longest_move_of_an_atom_Å": {"HSE06": 0.06, "DD-r²SCAN": 0.05, "HISS": 0.06, "r²SCAN": 0.07}, "part_of_each_relaxation_energy_from_ions_beyond_the_cell_eV": 0.26, "states": [{"charge": -1, "net_spin_μB": 1, "structure_in_HSE06": "One Ru lies on a 6-fold site of Ti, with 6 O at 2.00 to 2.04 Å.", "relaxation_energy_eV": {"HSE06": 0.56, "DD-r²SCAN": 0.52, "HISS": 0.67, "r²SCAN": 0.41}, "phonon_energy_meV": {"HSE06": 34, "DD-r²SCAN": 35, "HISS": 57, "r²SCAN": 24}, "Huang_Rhys_factor": {"HSE06": 12.0, "DD-r²SCAN": 10.0, "HISS": 10.0, "r²SCAN": 9.2}}, {"charge": -2, "net_spin_μB": 0, "structure_in_HSE06": "One Ru lies on a 6-fold site of Ti, with 6 O at 2.04 to 2.07 Å.", "relaxation_energy_eV": {"HSE06": 0.52, "DD-r²SCAN": 0.49, "HISS": 0.63, "r²SCAN": 0.41}, "phonon_energy_meV": {"HSE06": 33, "DD-r²SCAN": 33, "HISS": 55, "r²SCAN": 24}, "Huang_Rhys_factor": {"HSE06": 11.0, "DD-r²SCAN": 9.6, "HISS": 9.5, "r²SCAN": 9.2}}], "electron_capture": {"reaction": "Ru_Ti(-1) + e⁻ → Ru_Ti(-2)", "centre": "repulsive", "energy_released_eV": {"HSE06": 0.67, "DD-r²SCAN": 0.68, "HISS": 0.71, "r²SCAN": 0.35}, "barrier_on_the_curves_eV": {"HSE06": 0.01, "DD-r²SCAN": 0.02, "HISS": 0.0, "r²SCAN": 0.0}, "Marcus's_barrier_eV": {"HSE06": 0.01, "DD-r²SCAN": 0.02, "HISS": 0.0, "r²SCAN": 0.0}, "emitted_light_eV": {"HSE06": 0.14, "DD-r²SCAN": 0.2, "HISS": 0.08}, "absorbed_light_that_frees_the_carrier_eV": {"HSE06": 1.22, "DD-r²SCAN": 1.21, "HISS": 1.38, "r²SCAN": 0.76}, "doubts_on_the_cross_section": "The coupling along the line is very weak, as it is where symmetry forbids it, so other vibrations, or a band just past the edge, may carry the capture.", "direct_multiphonon_cross_section_at_300_K_cm²": {"HSE06": 1.7e-18, "DD-r²SCAN": 1.2e-18, "HISS": 9.2e-19, "r²SCAN": 2.4e-18}, "its_range_among_the_hybrids_in_decades": 0.3, "in_HSE06": {"coupling_eV_per_u½Å": 0.0007, "coupling_taken_at": "Ru_Ti(-2)", "Sommerfeld_factor_at_300_K": 0.88, "coefficient_at_300_K_cm³_per_s": 2.2e-11, "cross_section_cm²": {"150 K": 2.2e-18, "450 K": 1.5e-18}, "its_activation_energy_near_300_K_eV": -0.01}}, "hole_capture": {"reaction": "Ru_Ti(-2) + h⁺ → Ru_Ti(-1)", "centre": "attractive", "energy_released_eV": {"HSE06": 2.75, "DD-r²SCAN": 2.79, "HISS": 3.45, "r²SCAN": 1.87}, "barrier_on_the_curves_eV": {"HISS": "over 2.5"}, "Marcus's_barrier_eV": {"HSE06": 2.28, "DD-r²SCAN": "over 2.5", "HISS": "over 2.5", "r²SCAN": 1.28}, "emitted_light_eV": {"HSE06": 2.2, "DD-r²SCAN": 2.27, "HISS": 2.77, "r²SCAN": 1.46}, "its_width_at_0_K_eV": {"HSE06": 0.44, "DD-r²SCAN": 0.44, "HISS": 0.52, "r²SCAN": 0.39}, "absorbed_light_that_frees_the_carrier_eV": {"HSE06": 3.28, "DD-r²SCAN": 3.28, "HISS": 4.08}, "doubts_on_the_cross_section": "In HSE06 the capture releases over three times its relaxation energy, where one vibration gives far too little, and other routes usually take over. An attractive centre often captures much faster through its hydrogen-like states.", "direct_multiphonon_cross_section_at_300_K_cm²": {"HSE06": "under 1e-24", "DD-r²SCAN": "under 1e-24", "HISS": "under 1e-24", "r²SCAN": 9.4e-23}, "in_HSE06": {"coupling_eV_per_u½Å": 0.011, "coupling_taken_at": "Ru_Ti(-1)", "Sommerfeld_factor_at_300_K": 1.6}}, "agreement_between_methods": {"the_level_lies": {"in the gap's upper half": "HSE06, DD-r²SCAN, HISS and r²SCAN"}, "the_lower_barrier_on_the_curves_is": {"the electron's": "HSE06, DD-r²SCAN, HISS and r²SCAN"}, "the_electron's_capture_is": {"inverted": "HSE06, DD-r²SCAN and HISS", "not inverted": "r²SCAN"}, "the_hole's_capture_is": {"inverted": "HSE06, DD-r²SCAN, HISS and r²SCAN"}, "range_of_λ_among_the_hybrids_as_percent_of_its_mean": 26}, "atoms_in_HSE06": {"orbital_that_takes_the_carrier": "By Löwdin's projections at x = 0.5 and one k-point, which can make like atoms differ, it has 74% on Ru1 (mostly d), and 2% on the half of the atoms that is furthest from the defect.", "bonds_and_near_distances_that_change_most_Å_from_-1_to_-2": ["Ti4–O1 1.956 → 1.892", "O2–Ti3 1.947 → 1.884", "Ti6–O8 2.002 → 1.943", "Ti6–O9 1.958 → 2.016", "O10–Ti5 1.976 → 2.031", "O7–Ti5 1.987 → 1.932"], "columns": "atom | place at x = 0, in Å from the defect's middle | move to x = 1, in Å | moments at x = 0 and 1, in μB | Bader charges likewise", "nearest_atoms": ["Ru1 | 0.00 0.00 0.00 | 0.00 0.00 0.00 | 0.82 0.00 | 1.67 1.38", "O1 | -1.42 -1.42 0.01 | -0.03 -0.03 0.01 | 0.04 0.00 | -1.16 -1.15", "O2 | 1.42 1.42 -0.01 | 0.03 0.03 -0.01 | 0.04 0.00 | -1.16 -1.15", "O3 | 0.94 -0.94 1.55 | 0.02 -0.03 0.00 | 0.01 0.00 | -1.16 -1.16", "O4 | -0.94 0.94 -1.55 | -0.02 0.03 0.00 | 0.01 0.00 | -1.15 -1.15", "O5 | 0.94 -0.94 -1.55 | 0.02 -0.02 0.00 | 0.01 0.00 | -1.15 -1.15", "O6 | -0.94 0.95 1.55 | -0.02 0.02 0.00 | 0.01 0.00 | -1.15 -1.15", "Ti1 | 0.03 0.03 -2.85 | -0.01 -0.01 0.06 | 0.00 0.00 | 2.43 2.40", "Ti2 | -0.04 -0.02 2.86 | 0.02 0.01 -0.06 | 0.00 0.00 | 2.44 2.40", "Ti3 | 2.31 2.36 -1.45 | 0.00 -0.03 0.02 | 0.01 0.00 | 2.45 2.43", "Ti4 | -2.36 -2.33 1.46 | 0.02 0.01 -0.02 | 0.01 0.00 | 2.45 2.43", "O7 | -3.21 1.41 -2.96 | -0.01 0.01 0.00 | 0.00 0.00 | -1.24 -1.24", "O8 | 1.42 -3.21 -2.96 | 0.00 -0.01 0.00 | 0.00 0.00 | -1.24 -1.24", "Ti5 | -4.58 -0.03 -2.96 | 0.03 0.04 0.00 | 0.00 0.00 | 2.46 2.45", "Ti6 | 0.00 -4.63 -2.96 | 0.03 0.05 0.00 | 0.00 0.00 | 2.46 2.45", "O9 | -1.41 -5.99 -2.95 | 0.00 0.00 0.00 | 0.00 0.00 | -1.24 -1.24", "O10 | -6.00 -1.40 -2.95 | -0.01 0.00 0.00 | 0.00 0.00 | -1.24 -1.23"]}, "curves_in_HSE06": {"columns": "x | Q in u½Å | the cell's energy in eV above its own minimum, of Ru_Ti(-1) | of Ru_Ti(-2). Brackets mark a point that the curve leaves out, as one charge's electrons are changing their state there or before it, and a dash one that wasn't obtained.", "points": ["-2.97 | -4.36 | 2.292 | (3.617)", "-2.18 | -3.20 | 1.400 | (2.435)", "-1.43 | -2.10 | 0.601 | 1.463", "-0.69 | -1.01 | 0.139 | 0.728", "0.00 | 0.00 | 0.000 | 0.264", "0.25 | 0.37 | 0.019 | 0.150", "0.50 | 0.73 | 0.074 | 0.068", "0.75 | 1.10 | 0.168 | 0.017", "1.00 | 1.47 | 0.300 | 0.000", "1.72 | 2.52 | 0.900 | 0.148", "2.43 | 3.57 | 1.844 | 0.616", "3.13 | 4.59 | 3.122 | 1.419", "3.82 | 5.62 | 4.809 | 2.622"]}, "host_crystal": {"primitive_cell_Å": ["0.0000 0.0000 2.9532", "4.5962 0.0000 0.0000", "0.0000 4.5962 0.0000"], "supercell_matrix": [[3, 0, 2], [-3, 2, 0], [-3, 0, 2]], "nearest_image_Å": 12.8, "means_over_directions_in_r²SCAN": {"optical_permittivity": 7.0, "static_permittivity": 562.0, "mean_longitudinal_optical_phonon_meV": 95}, "masses_of_one_band_and_valley_in_HSE06": {"electron": {"density_of_states": 0.89, "harmonic_mean": 0.84}, "hole": {"density_of_states": 2.6, "harmonic_mean": 2.6}}}, "run_times": ["HSE06 relaxation and search for lower electronic states in our DFT code, 3 runs (144 atoms): 40 to 82 s each on one H100.", "HSE06 in our DFT code: both charges' relaxations, the points of both curves, and the searches for lower electronic states (144 atoms): 251 s on one H100.", "HSE06 relaxation of the perfect supercell, and band edges in the primitive cell, in our DFT code (144 atoms): 18 s on one H200.", "HSE06 electron–phonon couplings with the band edges in our DFT code (144 atoms): 133 s on one H100.", "DD-r²SCAN in our DFT code: both charges' relaxations, the points of both curves, and the searches for lower electronic states (144 atoms): 321 s on one H100.", "DD-r²SCAN relaxation of the perfect supercell, and band edges in the primitive cell, in our DFT code (144 atoms): 30 s on one H200.", "HISS in our DFT code: both charges' relaxations, the points of both curves, and the searches for lower electronic states (144 atoms): 382 s on one H100.", "HISS relaxation of the perfect supercell, and band edges in the primitive cell, in our DFT code (144 atoms): 29 s on one H100.", "r²SCAN in our DFT code: both charges' relaxations, the points of both curves, and the searches for lower electronic states (144 atoms): 1,270 s on 32 vCPUs (Intel Xeon 6975P-C).", "r²SCAN relaxation of the perfect supercell, and band edges in the primitive cell, in our DFT code (144 atoms): 14 s on 32 vCPUs (AMD EPYC)."]}